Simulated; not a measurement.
{"formula": "BaPdAuGaSn", "space_group": "P4/nmm", "property": "electric field gradients and quadrupole couplings", "method": {"name": "r²SCAN", "program": "our DFT code", "known_error": "These runs use's own PAW data, which differ from the ground state's."}, "notes": ["The gradients are for atoms at rest. Vzz is the tensor's principal value of largest size. A coupling is the size of eQVzz/h, for the isotope's tabulated quadrupole moment Q (Stone, IAEA, INDC(NDS)-0833, 2021).", "Spin–orbit coupling is left out, which can move the gradients at and beside Au and Sn. In our tests it moved some heavy elements' by next to nothing, and Bi's in Bi₂Se₃ by over half."], "caution": "Some of these results are doubtful; see the notes after them.", "values": {"sites": {"Ba": {"Vzz_1e21_V_per_m2": null}, "Pd": {"Vzz_1e21_V_per_m2": 3.34, "asymmetry": 0.0, "isotope": "105Pd", "quadrupole_coupling_size_MHz": 53.4, "highest_NQR_line_MHz": 16.0}, "Au": {"Vzz_1e21_V_per_m2": 3.95, "asymmetry": 0.0, "Vzz_axis": "along c (towards a neighbouring Sn)", "isotope": "197Au", "quadrupole_coupling_size_MHz": 52.3, "highest_NQR_line_MHz": 26.1}, "Ga": {"Vzz_1e21_V_per_m2": -2.74, "asymmetry": 0.0, "isotope": "69Ga", "quadrupole_coupling_size_MHz": 11.3, "highest_NQR_line_MHz": 5.67}, "Sn": {"Vzz_1e21_V_per_m2": 6.05, "asymmetry": 0.0}}}, "structure": {"origin_choice": 2, "cell": {"a": 4.69, "c": 10.863}, "sites": [["Ba", "2c", 0.25, 0.25, 0.2576], ["Pd", "2a", 0.75, 0.25, 0], ["Au", "2c", 0.25, 0.25, 0.6152], ["Ga", "2b", 0.75, 0.25, 0.5], ["Sn", "2c", 0.25, 0.25, 0.8821]], "relaxed_in": "r²SCAN", "starting_structure": "a calculated one from the Open Quantum Materials Database"}, "ground_state": {"method": "r²SCAN", "program": "our DFT code", "energy_above_hull_meV_per_atom": 57, "magnetic_order": "none"}, "notes_on_the_results": {"notes": ["In 10²¹ V/m², Vzz comes out as −0.14 (asymmetry 0.00) at Ba. That isn't given as a value, since it changes much with the k-points.", "By Löwdin's projections in our DFT code, Au's d orbitals hold 9.57 electrons, and dxy + dx²−y² − (dxz + dyz)/2 − dz² is −0.04, with z along the axis of Vzz. These counts move charge from anions to cations, so they compare only between sites with like neighbours, and to about 0.03 electron. A positive imbalance makes Vzz more positive, but uneven p orbitals, which aren't counted, often outweigh it.", "The gradient at Pd is what is left of large parts that cancel. In our repeats of gradients over 0.3 × 10²¹ V/m² that passed our other checks, our DFT code's and VASP's sizes differed by over a quarter at 3 of 36 sites of Pd.", "The gradient at Au is less sure than the known error says. Those of linear gold(I) were 11 to 38% too small, and those of square-planar gold(III) up to 1.9 mm/s off, most of all where the measured one is near zero.", "At Pd, Ga and Sn, a coarser mesh of k-points may change the gradient by up to a quarter, or by 0.04 × 10²¹ V/m² where it is small."]}, "run_times": {"this_property": ["Our DFT code, r²SCAN single point with electric field gradients (10 atoms, 1,620 k-points): 2.5 min on 4 vCPUs (Intel Xeon).", "Our DFT code, r²SCAN single point with electric field gradients on a coarser k-mesh as a check (10 atoms, 768 k-points): 38 s on 4 vCPUs (Intel Xeon).", "Our DFT code, r²SCAN single point (10 atoms, 384 k-points): 41 s on 4 vCPUs (Intel Xeon).", "Together these used 15 vCPU-minutes."]}}